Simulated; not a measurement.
{"formula": "Sc2CF2", "space_group": "P-3m1", "property": "point defect", "of": {"defect": "F on C's site"}, "method": {"name": "r²SCAN+rVV10 supercell at one k-point, searched from several starting structures in PBEsol, relaxed in VASP, given its energies by single points in our DFT code, corrected for its size, and set against HSE06's band edges", "program": "VASP 6.6.1 for the supercells' structures, with our DFT code for their energies, our DFT code for the band edges and the permittivity, and pydefect 0.10.1 for the correction", "known_error": "This sort of defect wasn't checked systematically, but donors' levels deeper than 0.1 eV were 0.4 eV from measured ones on average, and anion vacancies' 0.6 eV; formation energies were 0.5 eV off for Schottky and Frenkel pairs, nearly all in halides, and a like calculation of neutral oxygen vacancies was 0.8 eV off. All those tests but the oxygen vacancies' had VASP's energies for the supercells, and not our DFT code's. The cells weren't relaxed again in our DFT code, which would usually change the energies only slightly."}, "notes": ["Charges from +3 to −1 were calculated, in a supercell of 90 atoms whose images lie 9.9 Å apart. There, at one mean-value k-point, away from Γ, VASP relaxed 18 defect structures with PBEsol, and then, with r²SCAN+rVV10, the best at each charge that the defect held. A relaxation stops, often at its first step in the second functional, once it is predicted to gain under 4 meV more in the first or 8 meV in the second, and that gain is counted. One that runs out of steps may have up to 50 meV left. The size correction (after Kumagai and Oba) uses a static permittivity of 10 to 31 by axis.", "The remaining notes are on the crystal's structure and ground state.", "The gap in r²SCAN+rVV10 is typically 20 to 30% too narrow, by our tests."], "caution": "Some of these results are doubtful; see the notes after them.", "structure": {"cell": {"a": 3.302, "c": 6.435}, "sites": [["Sc", "2d", "1/3", "2/3", 0.1954], ["C", "1a", 0, 0, 0], ["F", "2d", "1/3", "2/3", 0.6367]], "relaxed_in": "r²SCAN+rVV10", "starting_structure": "a calculated one from the Open Quantum Materials Database"}, "values": {"host_band_gap_eV": 1.85, "stable_charges": [3, 2, 1, 0], "further_charges_may_be_stable": true, "transition_levels": [{"charges": "+3/+2", "above_valence_band_eV": 1.5, "below_conduction_band_eV": 0.36}, {"charges": "+2/+1", "above_valence_band_eV": 1.72, "below_conduction_band_eV": 0.14}, {"charges": "+1/0", "above_valence_band_eV": null, "below_conduction_band_eV": null}], "formation_energy_with_fermi_level_at_valence_band_top_eV": {"+3": -3.64, "+2": -2.14, "+1": -0.42, "0": null}, "formation_energy_with_fermi_level_in_mid_gap_eV": -0.86, "growth_for_these_energies": {"favours_the_defect": "most", "chemical_potentials_from_elements_at_0_K_eV": {"F": -5.71, "C": -2.25}, "in_equilibrium_with": ["elemental Sc", "solid ScF₃ from the Materials Project"]}, "opposite_growth": {"chemical_potentials_from_elements_at_0_K_eV": {"F": -5.49, "C": 0.0}, "in_equilibrium_with": ["elemental C", "solid Sc₃C₂F (structure by analogy)"], "adds_to_formation_energy_eV": 2.03}, "unpaired_electrons": {"+3": 0, "+2": 1, "+1": null}}, "ground_state": {"method": "r²SCAN+rVV10", "program": "our DFT code", "energy_above_hull_meV_per_atom": 0, "magnetic_order": "none"}, "notes_on_the_results": {"notes": ["Aligned by the mean electrostatic potential, HSE06's valence-band top lies 0.21 eV below r²SCAN+rVV10's, and its conduction-band bottom 0.39 eV above r²SCAN+rVV10's, whose gap is 1.25 eV with the supercell's settings. Unless it is said below, a deep level stays put while those edges move, so its depth changes by that edge's shift.", "The formation energies and levels are from single points in our DFT code with r²SCAN+rVV10, at the same k-point, on the structures that VASP relaxed: the perfect cell's and the defect's at charges of +3, +2, +1, 0 and −1. The elements' energies are our DFT code's too, as the chemical potentials are. The structures, the spins, the orbitals that decide which states count, the band masses and the relaxation that follows a capture are VASP's. So are r²SCAN's own gap and band edges above.", "The level (+1/0) isn't given: a further electron may well be held like the one before it, but this method can't show how deeply. It isn't known whether the defect can turn negative. At a charge of +2 and +1 the electron has a wide orbital made of the band's own states, so that electron's energy is counted from the conduction-band bottom, and moves with it from r²SCAN to HSE06.", "At a charge of +3, it has 6 Sc at 2.46 Å and 6 F at 2.82 Å, where C had 6 Sc at 2.28 Å and 3 F at 3.02 Å. At a charge of +2, with one unpaired electron, it has 6 Sc at 2.43 to 2.47 Å and 6 F at 2.82 to 2.85 Å, where C had 6 Sc at 2.28 Å and 6 F at 3.02 Å. At a charge of +1, with two unpaired electrons, it has 6 Sc at 2.44 Å and 6 F at 2.85 Å, where C had 6 Sc at 2.28 Å and 6 F at 3.02 Å.", "The following capture's numbers are only for information, and aren't settled, since a carrier has a wide orbital, which so small a cell confines. At a charge of +2 the defect can capture a hole from the valence-band top, which frees 1.50 eV. The atoms then move, by 0.9 amu^½ Å in mass-weighted distance, and give 0.37 eV to phonons, so the emission peaks at 1.13 eV. Of that relaxation, 0.19 eV is the correction for the cell's size, mostly for the ions' polarisation beyond it. The motion and its forces are only those within the cell. By the forces that set off that motion, the phonons' mean energy is 54 meV, and so the Huang–Rhys factor is 6.8. That makes the band 0.33 eV wide at half its height in the cold, and 0.38 eV at 300 K. The two states' parabolas cross 0.87 eV up, which is the classical barrier to capture without light. Any error in HSE06's gap passes into these energies.", "The spin isn't settled, since with no unpaired electrons the charge of +1 lies only about 0.01 eV higher than with two. Not every starting structure settled in the search for a distortion that traps an electron at a charge of +3, so a lower state at a charge of +2 may have been missed.", "These further numbers aren't settled. By r²SCAN+rVV10's own states, at +3, +2, +1, 0 and −1, (+1/0) lies 0.06 eV inside the conduction band. A carrier in a wide orbital is counted from its band edge there, and moves with it from r²SCAN to HSE06. The energy of so spread an electron depends on the cell. At its one k-point, the perfect crystal's lowest empty level lies 0.26 eV above the conduction-band bottom. At a charge of +2 the search for a trapped electron found one that is bound by 0.21 eV, but its level reached the gap's other edge, where this method can't follow it. The distortion that traps the electron costs 0.89 eV, so that its light would peak at 0.75 eV.", "These numbers aren't settled, and are only for information. With the Fermi level at the valence-band top, the formation energy came out at 1.41 eV or less at a charge of 0. A bound isn't a run's energy, but that of the next charge with a weakly bound carrier added.", "With the Fermi level at the valence-band top, the formation energy is 3.47 eV at a charge of −1. By these runs that charge is never stable, and in a larger cell the defect may not keep it.", "F₂ is taken as no richer than at 1000 K and 1 bar, and all else is at 0 K. With the Fermi level less than 1.21 eV above the valence-band top its energy is below zero, so it would form until it had pushed the Fermi level back.", "The charge +2 is stable by only 0.11 eV, which is within this method's error, so it may not be stable at all. Each charge's spin was chosen at a k-point that splits degenerate levels, and in PBEsol unless another came close there, so a higher one may be the true one. Only the nearest neighbours are listed, so longer bonds may be left out."]}, "run_times": {"this_property": ["Our DFT code, r²SCAN single point, 2 runs (5 atoms): 3 s (726 k-points) and 4 s (196 k-points) on 4 vCPUs (AMD EPYC).", "Our DFT code, r²SCAN single point with band energies, 2 runs (5 atoms, 196 k-points): 3 s (bands at 132 k-points) and 4 s (bands at 22 k-points) on 4 vCPUs (AMD EPYC).", "Our DFT code, HSE06 single point with band energies (5 atoms, 288 k-points, bands at 1 k-point): 20 s on 16 vCPUs (Intel Xeon).", "Our DFT code, r²SCAN single point with band energies (5 atoms, 375 k-points, bands at 4 k-points): 6 s on 4 vCPUs (Intel Xeon).", "Our DFT code, r²SCAN DFPT Γ-point phonons, permittivity and Born charges with their ground state (5 atoms, 288 k-points, further k-points of its own for the field's response): 47 s on 4 vCPUs (Intel Xeon).", "pydefect, finite-size charge corrections, 26 runs: 2 to 5 s each on 4 vCPUs, summing to 73 s.", "Our DFT code, r²SCAN+rVV10 single point, 6 runs (90 atoms, 1 k-point): from 42 s (charged cell) to 2.7 min (spin-polarised, charged cell) on 4 vCPUs (Intel Xeon), summing to 10 min.", "Our DFT code, r²SCAN+rVV10 single point with band energies (5 atoms, 375 k-points, bands at 4 k-points): 8 s on 4 vCPUs (Intel Xeon).", "Its runs, timed or not, include those on the perfect crystal, and any on an element, but not those behind its hull of competing phases."]}}